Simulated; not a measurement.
{"guest": "S", "face": "RuAl(100)", "about": "S on the face and between the atoms under it. That bears on whether it gathers at the face of a growing film of RuAl, or is buried in it. The face was cut from the crystal with a = 2.99 Å, with Al outermost.", "coverage": "1 S atom in the cell, or 1.4 on each nm²", "method": "Plane-wave PAW DFT in VASP 6.6.1, with its usual datasets at 450 eV. rev-vdW-DF2 made the structures, from the proposals of the learned potential PET-MAD. RPBE, BEEF-vdW and r²SCAN+rVV10 are single points on those, with all lengths scaled to each one's own lattice. The face is an ideal one, in a small cell with no other defect, and energies are electronic unless they say otherwise. The slab is Al40Ru32, 11.8 Å thick with its lowest 24 atoms held, in a cell of 0.72 nm² by 25.5 Å. Its k-mesh is 3×3 for structures and 4×4 shifted for energies, which are extrapolated from a Gaussian smearing of 0.2 eV, and have a dipole correction. The slab's runs have no spin, and each state was tested for a magnet from one start in rev-vdW-DF2. Against rev-vdW-DF2's, lengths are +1.0% in RPBE, +0.6% in BEEF-vdW, -0.4% in r²SCAN+rVV10. A depth is measured from the surface that a ball of radius 4 Å traces as it rolls over the film's nuclei. An atom is on the face where that is negative, shallow down to 2.15 Å, and deep from there to 4.3 Å.", "search": "PET-MAD relaxed 57 starts of the atom, on the face and under it, and found 5 minima that leave the other atoms on their sites. DFT relaxed the lowest few of each zone, and also started in up to three shallow holes where PET-MAD has no minimum. A zone's state is the lowest that ended there. Any structure in which whole planes of the film had slid was set aside, even if lower, since these values are for the unfaulted film. PET-MAD then tried 66 bands between near minima, and 48 pushes of the atom. A top is the highest saddle that DFT converged on the lowest route that was found between two states, and was followed down on both sides. A route may begin at any site on the face whose depth is less than −0.8 Å, since moves along the face are taken to be easier. A lower state or route may exist, and a hop this near the face needn't have the bulk's barrier. Last, as a test, each buried state with a film atom over 0.6 Å off its clean site was shaken at random, by about 0.08 Å an atom, and relaxed again. One such shake can miss an unstable state.", "known_errors": ["Our check against measurements, mostly quoted ones, had only lone atoms in pure metals, with no halogen and only two on a lattice site. It added the interstitials' zero-point energies. For the deepest H's energy against the enthalpy of solution in the bulk, in 14 cases (H), rev-vdW-DF2 was off by a mean 0.11 eV (24% of their mean size), and by 21% in the changes between them, which met our mark. The first figure is 42% in RPBE, 52% in BEEF-vdW and 23% in r²SCAN+rVV10. For the face's state against the deepest, beside the enthalpy of segregation, in 15 cases (C, S, Si and H), rev-vdW-DF2 was off by a mean 0.29 eV (23% of their mean size), and by 56% in the changes between them, which missed our mark. The first figure is 25% in RPBE, 25% in BEEF-vdW and 30% in r²SCAN+rVV10. Those on a lattice site were off by 0.70 eV (50%) and 0.75 eV (79%), against measurements that we had marked beforehand as weak.", "For the barriers against measured ones, most of which are of diffusion in the bulk and were set beside the inner hop's, in 15 cases (C, H, N and O), rev-vdW-DF2 was off by a mean 0.24 eV (18% of their mean size), and by 34% in the changes between them, which missed our mark. The first figure is 17% in RPBE, 19% in BEEF-vdW and 19% in r²SCAN+rVV10.", "In random samples, the differences between a case's states and tops moved by a mean 0.01 eV (1% of their mean size) and at most 0.10 eV, in 174 cases, with two more k-points each way in rev-vdW-DF2. Lone atoms' formation energies then moved by a mean 0.01 eV (1% of their mean size) and at most 0.14 eV, in 171 cases. The Bader charges' grid wasn't tested.", "Our DFT code, a second code with its own datasets, differed on the energies between states and tops by a mean 0.02 eV (1% of their mean size) and at most 0.14 eV, in 122 cases, and in r²SCAN+rVV10 by a mean 0.02 eV (1% of their mean size) and at most 0.15 eV, in 122 cases. It didn't repeat the formation energies.", "On lattice sites, a larger slab moved those differences in rev-vdW-DF2 by a mean 0.11 eV (13% of their mean size) and at most 0.53 eV, in 18 cases, and the formation energies by a mean 0.09 eV (5% of their mean size) and at most 0.59 eV, in 20 cases.", "Between the atoms, a larger slab moved those differences in rev-vdW-DF2 by a mean 0.08 eV (4% of their mean size) and at most 0.37 eV, in 9 cases, and the formation energies by a mean 0.05 eV (4% of their mean size) and at most 0.20 eV, in 9 cases.", "With three times the starts, on the same potential, 1 of 119 states and 1 of 15 tops were new or over 0.05 eV lower."], "states": {"on the face": {"formation_energy_eV": {"from": "H2S less H2, in the gas", "rev-vdW-DF2": -1.89, "RPBE": -1.43, "BEEF-vdW": -1.77, "r²SCAN+rVV10": -1.9, "range": "0.47 eV, 27% of their mean size", "signs": "agree"}, "in_rev-vdW-DF2": {"depth_Å": -2.0, "height_over_the_clean_face's_outermost_atoms_Å": 1.44, "nearest_neighbours_Å": {"Al": [2.53, 2.53, 2.54, 2.54], "Ru": [2.76]}, "bader_charge_e": -1.41, "largest_move_of_a_film_atom_Å": 0.07, "strain_energy_of_the_film_without_its_guests_on_the_structures_mesh_eV": 0.05, "wavenumbers_cm-1": "83 89 217", "it_and_its_neighbours_Å": "S 0.00 0.00 1.44; Al 0.00 -2.10 0.04; Al 2.11 0.01 0.03; Al -2.11 0.01 0.03; Al 0.00 2.12 0.03; Ru 0.00 0.01 -1.33"}}, "shallow": {"formation_energy_eV": {"from": "H2S less H2, in the gas", "rev-vdW-DF2": 2.16, "RPBE": 2.77, "BEEF-vdW": 2.47, "r²SCAN+rVV10": 2.55, "range": "0.61 eV, 25% of their mean size", "signs": "agree"}, "energy_over_that_on_the_face_eV": {"rev-vdW-DF2": 4.05, "RPBE": 4.2, "BEEF-vdW": 4.24, "r²SCAN+rVV10": 4.45, "range": "0.40 eV, 9% of their mean size", "signs": "agree"}, "in_rev-vdW-DF2": {"depth_Å": 2.0, "height_over_the_clean_face's_outermost_atoms_Å": -1.92, "nearest_neighbours_Å": {"Ru": [2.14, 2.32, 2.55, 2.55], "Al": [2.26, 2.53, 2.53]}, "bader_charge_e": -1.06, "largest_move_of_a_film_atom_Å": 1.42, "strain_energy_of_the_film_without_its_guests_on_the_structures_mesh_eV": 3.53, "wavenumbers_cm-1": "182 261 467", "it_and_its_neighbours_Å": "S 0.00 0.00 -1.92; Ru -0.51 0.00 0.16; Al 1.99 0.00 -2.99; Ru -0.43 0.00 -4.20; Al -0.54 -2.29 -2.85; Al -0.54 2.29 -2.85; Ru 1.49 -1.96 -1.23; Ru 1.49 1.96 -1.23"}}, "deep": {"formation_energy_eV": {"from": "H2S less H2, in the gas", "rev-vdW-DF2": 2.61, "RPBE": 3.1, "BEEF-vdW": 2.87, "r²SCAN+rVV10": 2.87, "range": "0.49 eV, 17% of their mean size", "signs": "agree"}, "energy_over_that_on_the_face_eV": {"rev-vdW-DF2": 4.5, "RPBE": 4.53, "BEEF-vdW": 4.63, "r²SCAN+rVV10": 4.77, "range": "0.27 eV, 6% of their mean size", "signs": "agree"}, "in_rev-vdW-DF2": {"depth_Å": 4.25, "height_over_the_clean_face's_outermost_atoms_Å": -4.16, "nearest_neighbours_Å": {"Al": [2.1, 2.11], "Ru": [2.23, 2.23, 2.23, 2.23]}, "bader_charge_e": -1.2, "largest_move_of_a_film_atom_Å": 0.76, "strain_energy_of_the_film_without_its_guests_on_the_structures_mesh_eV": 3.56, "wavenumbers_cm-1": "418 418 454", "it_and_its_neighbours_Å": "S 0.00 0.00 -4.16; Al -0.01 0.00 -2.06; Al 0.00 0.00 -6.27; Ru 0.00 2.23 -4.15; Ru 2.23 0.00 -4.15; Ru 0.00 -2.23 -4.15; Ru -2.23 0.00 -4.15"}}}, "barriers": {"rates": "By transition-state theory for one atom, at kT/h over the highest in free energy of the top and the two states, with no tunnelling or count of equivalent paths. Only that atom vibrates, harmonically and as in rev-vdW-DF2, with modes under 50 cm⁻¹ raised to that. At a top it has the two modes across its own motion.", "°C": [200, 300, 400], "from the face to the shallow state": {"route": "PET-MAD's route has 6 saddles, of which DFT tried the highest 4.", "inward": {"barrier_eV": {"rev-vdW-DF2": 4.87, "RPBE": 4.79, "BEEF-vdW": 4.91, "r²SCAN+rVV10": 5.51, "range": "0.72 eV, 14% of their mean size"}, "rev-vdW-DF2_zero_point_change_to_the_top_eV": 0.02, "rev-vdW-DF2_prefactor_at_300_°C_per_s": "5.0e+11", "log10_rate_constant_per_s": {"rev-vdW-DF2": [-40.4, -31.3, -25.0], "RPBE": [-39.6, -30.7, -24.4], "BEEF-vdW": [-40.9, -31.7, -25.3], "r²SCAN+rVV10": [-47.3, -37.0, -29.8], "range": [7.7, 6.3, 5.4]}}, "outward": {"barrier_eV": {"rev-vdW-DF2": 0.82, "RPBE": 0.6, "BEEF-vdW": 0.68, "r²SCAN+rVV10": 1.06, "range": "0.46 eV, 58% of their mean size"}, "rev-vdW-DF2_zero_point_change_to_the_top_eV": -0.01, "rev-vdW-DF2_prefactor_at_300_°C_per_s": "3.8e+12", "log10_rate_constant_per_s": {"rev-vdW-DF2": [3.9, 5.5, 6.5], "RPBE": [6.3, 7.4, 8.2], "BEEF-vdW": [5.5, 6.7, 7.6], "r²SCAN+rVV10": [1.3, 3.3, 4.7], "range": [5.0, 4.1, 3.5]}}, "top_in_rev-vdW-DF2": {"depth_Å": 1.34, "height_over_the_clean_face's_outermost_atoms_Å": -0.77, "nearest_neighbours_Å": {"Ru": [2.17, 2.27, 2.27], "Al": [2.45, 2.48]}, "bader_charge_e": -0.88, "largest_move_of_a_film_atom_Å": 2.56, "strain_energy_of_the_film_without_its_guests_on_the_structures_mesh_eV": 4.63, "wavenumbers_cm-1": "359 413", "it_and_its_neighbours_Å": "S 0.00 0.00 -0.77; Ru 0.00 0.74 1.27; Ru 2.00 -0.99 -1.20; Ru -2.00 -0.99 -1.20; Al 0.00 -1.75 0.94; Al 0.00 -1.15 -2.96"}, "minima_on_its_two_sides_in_rev-vdW-DF2": {"outer": {"is": "with one of the film's atoms moved by over 1.5 Å", "depth_Å": 1.28, "eV_against_the_top_on_the_structures_mesh": -0.18}, "inner": {"is": "shallow", "depth_Å": 2.01, "eV_against_the_top_on_the_structures_mesh": -0.77}}}, "from the shallow state to the deep state": {"route": "PET-MAD's route has 3 saddles, of which DFT tried the highest 3. DFT tried the tops of 2 routes.", "inward": {"barrier_eV": {"rev-vdW-DF2": 1.13, "RPBE": 1.04, "BEEF-vdW": 1.08, "r²SCAN+rVV10": 1.26, "range": "0.22 eV, 20% of their mean size"}, "rev-vdW-DF2_zero_point_change_to_the_top_eV": -0.01, "rev-vdW-DF2_prefactor_at_300_°C_per_s": "3.7e+12", "log10_rate_constant_per_s": {"rev-vdW-DF2": [0.6, 2.7, 4.2], "RPBE": [1.6, 3.5, 4.9], "BEEF-vdW": [1.2, 3.2, 4.6], "r²SCAN+rVV10": [-0.8, 1.5, 3.2], "range": [2.4, 2.0, 1.7]}}, "outward": {"barrier_eV": {"rev-vdW-DF2": 0.68, "RPBE": 0.7, "BEEF-vdW": 0.68, "r²SCAN+rVV10": 0.94, "range": "0.26 eV, 35% of their mean size"}, "rev-vdW-DF2_zero_point_change_to_the_top_eV": -0.03, "rev-vdW-DF2_prefactor_at_300_°C_per_s": "8.8e+12", "log10_rate_constant_per_s": {"rev-vdW-DF2": [6.0, 7.2, 8.1], "RPBE": [5.7, 7.0, 7.9], "BEEF-vdW": [6.0, 7.2, 8.1], "r²SCAN+rVV10": [3.2, 5.0, 6.2], "range": [2.8, 2.2, 1.9]}}, "top_in_rev-vdW-DF2": {"depth_Å": 2.78, "height_over_the_clean_face's_outermost_atoms_Å": -2.87, "nearest_neighbours_Å": {"Al": [2.16, 2.46], "Ru": [2.17, 2.26, 2.28, 2.43]}, "bader_charge_e": -0.94, "largest_move_of_a_film_atom_Å": 1.5, "strain_energy_of_the_film_without_its_guests_on_the_structures_mesh_eV": 4.78, "wavenumbers_cm-1": "347 440", "it_and_its_neighbours_Å": "S 0.00 0.00 -2.87; Al 0.60 1.94 -2.14; Ru 0.44 -1.56 -4.31; Ru -1.69 0.61 -4.24; Ru 0.45 -1.49 -1.21; Ru -1.61 0.66 -1.18; Al -1.81 -1.66 -2.79"}, "minima_on_its_two_sides_in_rev-vdW-DF2": {"outer": {"is": "deep", "depth_Å": 2.37, "eV_against_the_top_on_the_structures_mesh": -0.68}, "inner": {"is": "with one of the film's atoms moved by over 1.5 Å", "depth_Å": 3.11, "eV_against_the_top_on_the_structures_mesh": -0.49}}}}, "doubts": ["Some of these results are doubtful; see the notes after them."], "notes_on_the_results": {"doubts": ["The shallow state has one of the film's atoms 1.4 Å off its site, so its energy includes that rearrangement.", "The shallow state isn't the lowest that was found. A structure with one of the film's atoms moved by over 1.5 Å lies 1.85 eV lower, in rev-vdW-DF2 on the structures' mesh, and such structures weren't sought for themselves."]}, "run_times": ["rev-vdW-DF2 single points on a crystal at several volumes in VASP (2 atoms): 379 s on 16 vCPUs (AMD EPYC).", "RPBE single points on a crystal at several volumes in VASP (2 atoms): 29 s on 16 vCPUs (AMD EPYC).", "BEEF-vdW single points on a crystal at several volumes in VASP (2 atoms): 378 s on 16 vCPUs (AMD EPYC).", "r²SCAN+rVV10 single points on a crystal at several volumes in VASP (2 atoms): 96 s on 16 vCPUs (AMD EPYC).", "a search with the learned potential PET-MAD, 6 runs (72 to 73 atoms): 14 to 4,504 s each on 16 vCPUs (AMD EPYC, Intel Xeon).", "rev-vdW-DF2 relaxation of a slab in VASP, with the learned potential PET-MAD choosing the steps, 9 runs (72 to 73 atoms): 643 to 2,787 s each on 16 vCPUs (AMD EPYC, Intel Xeon).", "rev-vdW-DF2 single point on a slab in VASP, with Bader's charges by critic2, 7 runs (72 to 73 atoms): 711 to 1,037 s each on 16 vCPUs (AMD EPYC).", "RPBE, BEEF-vdW and r²SCAN+rVV10 single points on a slab in VASP, 6 runs (72 to 73 atoms): 2,250 to 3,607 s each on 16 vCPUs (AMD EPYC, Intel Xeon).", "rev-vdW-DF2 test for spin in VASP (72 atoms): 2,073 s on 16 vCPUs (AMD EPYC).", "rev-vdW-DF2 test for spin, force constants of a guest, and single point without it in VASP, 5 runs (73 atoms): 3,300 to 4,954 s each on 16 vCPUs (AMD EPYC, Intel Xeon).", "rev-vdW-DF2 search for a saddle in VASP, with the learned potential PET-MAD choosing the steps, 8 runs (73 atoms): 1,509 to 3,146 s each on 16 vCPUs (AMD EPYC, Intel Xeon).", "rev-vdW-DF2 relaxations from a saddle's two sides in VASP, with the learned potential PET-MAD choosing the steps, 2 runs (73 atoms): 3,554 to 4,579 s each on 16 vCPUs (AMD EPYC, Intel Xeon).", "rev-vdW-DF2 relaxation of a molecule, and its single points in four functionals, in VASP, 2 runs (2 to 3 atoms): 132 to 206 s each on 16 vCPUs (AMD EPYC)."]}